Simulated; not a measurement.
{"formula": "Ag6SeF5", "space_group": "C2/m", "property": "plasma frequency and Fermi velocity", "method": {"name": "r²SCAN", "program": "The DFT code and BoltzTraP2 26.3.1", "known_error": "In our tests on 28 metals, its plasma frequencies missed the measured ones by 13% in the median and were mostly too high, most of all in the magnets Fe and FeSn, at 1.7 and 2.6 times the measured."}, "notes": ["BoltzTraP2 interpolated the bands from 870 irreducible k-points. The sums over the Fermi surface are at 300 K, without spin–orbit coupling. The plasma frequency is Drude's, unscreened. All electrons are taken to have one mean free path λ, which isn't calculated. Correlations that make electrons heavier are left out."], "values": {"plasma_frequency_eV": 1.83, "rms_fermi_velocity_1e5_m_per_s": 1.9, "resistivity_times_mean_free_path_1e-16_ohm_m2": 29.9, "lowest_plasma_frequency_eV": 0.82, "highest_plasma_frequency_eV": 2.39, "resistivity_times_mean_free_path_along_best_axis_1e-16_ohm_m2": 18.9, "resistivity_times_mean_free_path_along_worst_axis_1e-16_ohm_m2": 110}, "structure": {"cell": {"a": 6.448, "b": 11.681, "c": 5.252, "beta": 111.6}, "sites": [["Ag", "4i", 0.2376, 0, 0.6936], ["Ag", "8j", 0.2461, 0.1702, 0.2344], ["Se", "2a", 0, 0, 0], ["F", "2d", 0, 0.5, 0.5], ["F", "4g", 0, 0.3466, 0], ["F", "4h", 0, 0.2008, 0.5]], "relaxed_in": "r²SCAN", "starting_structure": "a calculated one from the Alexandria database"}, "ground_state": {"method": "r²SCAN", "program": "dft", "energy_above_hull_meV_per_atom": 24, "magnetic_order": "none"}, "notes_on_the_results": {"notes": ["The plasma frequency is 2.39 eV at 17° from [10−1], 1.91 at 4° from [101] and 0.82 along b, with a root mean square of 1.83. On their own k-mesh, these sums have 0.54 states per eV and atom at the Fermi level.", "The resistivity times λ is 18.9 × 10⁻¹⁶ Ω m² at 20° from c, 26.0 at 20° from the normal to the bc plane and 110 along b, with a harmonic mean of 29.9."]}, "run_times": {"this_property": ["r²SCAN single point with band energies, 5 runs (12 atoms, 252 k-points): from 12 s (bands at 124 k-points) to 29 s (bands at 870 k-points) on 16 vCPUs (AMD EPYC), summing to 1.7 min.", "BoltzTraP2, band interpolation and Boltzmann transport, 3 runs (12 atoms, 3 bands): from 2 s (124 irreducible k-points) to 4 s (870 irreducible k-points) on 4 vCPUs (AMD EPYC), summing to 9 s.", "Together these used 28 vCPU-minutes."]}}